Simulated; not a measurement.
{"formula": "In2Se3", "space_group": "P6_1", "property": "Seebeck coefficient against doping and temperature", "of": {"carriers": "electrons"}, "method": {"name": "Boltzmann equation at a constant relaxation time, on HSE06's bands with spin–orbit coupling, as our own script fitted them to its levels and r²SCAN's", "program": "The DFT code and BoltzTraP2 26.3.1", "known_error": "In our only tests with gaps over 1 eV in r²SCAN, on three oxides and TiCoSb, whose gaps reach 2.2 eV, it fell short of all 14 measured coefficients, typically by a third. Our checks add no k-points between the lines that a note describes, so a value can occasionally be off by several times what they show, above all where many bands cross near an edge, as in a supercell."}, "notes": ["Each mass is that of one parabolic band with as many electrons and the same conductivity or Seebeck coefficient.", "The values without an axis are for grains of all orientations side by side.", "While one sign of carrier conducts, the coefficient depends on how the relaxation time changes with energy, and not on its length. The second set of values has scattering in proportion to the density of states, which in doped crystals missed measurements by more, nearly always falling short, and sometimes had the wrong sign.", "The highest power factor is sought among the dopings of 10¹⁷ to 10²¹ per cm³ that give the coefficient the carriers' own sign, and leave the Fermi level within 0.5 eV of the gap.", "Doping only moves the Fermi level in the static crystal's bands, which is crude at 10²¹ per cm³. Phonon drag and polarons are left out, and whether the crystal can be so doped or so heated isn't calculated.", "The remaining notes are on the crystal's structure and ground state.", "The gap in r²SCAN+rVV10 is typically 20 to 30% too narrow, by our tests."], "structure": {"cell": {"a": 7.192, "c": 19.346}, "sites": [["In", "6a", 0.0096, 0.3109, 0], ["In", "6a", 0.0167, 0.6717, 0.1389], ["Se", "6a", 0.0305, 0.6643, 0.3514], ["Se", "6a", 0.0418, 0.6946, 0.0029], ["Se", "6a", 0.0748, 0.346, 0.1462]], "relaxed_in": "r²SCAN+rVV10", "starting_structure": "a measured one from the Crystallography Open Database"}, "values": {"net_doping_per_cm3": [1e+18, 1e+19, 1e+20, 1e+21], "seebeck_coefficient_microvolt_per_K": {"300 K": [-256, -94, -26, null], "600 K": [-346, -165, -53, null], "900 K": [-405, -216, -83, null]}, "seebeck_coefficient_with_scattering_by_density_of_states_microvolt_per_K": {"300 K": [-211, null, -10, null], "600 K": [-293, -114, -20, null], "900 K": [-344, -158, -28, null]}, "seebeck_coefficient_by_axis_microvolt_per_K": {"a": {"300 K": [-257, -94, -28, null], "600 K": [-346, -164, -56, null], "900 K": [-405, -217, -88, null]}, "c": {"300 K": [null, null, null, null], "600 K": [-347, -166, null, null], "900 K": [-404, -215, null, null]}}, "conductivity_over_relaxation_time_1e18_per_ohm_m_s": {"300 K": [0.17, 1.6, 12, null], "600 K": [0.16, 1.5, 12, null], "900 K": [0.15, 1.4, 11, null]}, "conductivity_over_relaxation_time_by_axis_1e18_per_ohm_m_s": {"a": {"300 K": [0.19, 1.7, 13, null], "600 K": [0.17, 1.6, 13, null], "900 K": [0.16, 1.5, 12, null]}, "c": {"300 K": [null, 1.4, null, null], "600 K": [0.14, 1.3, null, null], "900 K": [0.13, 1.3, null, null]}}, "undoped_seebeck_coefficient_microvolt_per_K": {"900 K": -947}, "undoped_seebeck_coefficient_with_scattering_by_density_of_states_microvolt_per_K": {"900 K": -1020}, "undoped_seebeck_coefficient_by_axis_microvolt_per_K": {"a": {"900 K": -940}, "c": {"900 K": -965}}, "undoped_conductivity_over_relaxation_time_1e18_per_ohm_m_s": {"900 K": 5.9e-05}, "undoped_conductivity_over_relaxation_time_by_axis_1e18_per_ohm_m_s": {"a": {"900 K": 6.2e-05}, "c": {"900 K": 5.1e-05}}, "undoped_carriers_of_each_sign_per_cm3": {"900 K": 370000000000000.0}, "fermi_level_above_the_conduction_band_bottom_eV": {"300 K": [-0.01, 0.1, 0.41, null], "600 K": [-0.08, 0.07, 0.4, null], "900 K": [-0.17, 0.03, 0.37, null]}, "conductivity_mass_in_electron_masses": {"300 K": [0.16, 0.17, 0.23, null], "600 K": [0.17, 0.18, 0.23, null], "900 K": [0.19, 0.2, 0.25, null]}, "seebeck_mass_in_electron_masses": {"300 K": [0.15, 0.16, 0.19, null], "600 K": [0.16, 0.16, 0.19, null], "900 K": [0.17, 0.17, 0.21, null]}, "highest_power_factor_over_relaxation_time_1e10_W_per_m_K2_s": {"300 K": 1.6, "600 K": null, "900 K": null}, "doping_at_that_power_factor_per_cm3": {"300 K": 5e+18, "600 K": null, "900 K": null}, "seebeck_coefficient_at_that_power_factor_microvolt_per_K": {"300 K": -138, "600 K": null, "900 K": null}, "with_a_coefficient_of_at_least_100_microvolt_per_K": {"highest_power_factor_over_relaxation_time_1e10_W_per_m_K2_s": {"900 K": null}, "doping_at_that_power_factor_per_cm3": {"900 K": null}, "seebeck_coefficient_at_that_power_factor_microvolt_per_K": {"900 K": null}}, "gap_of_these_bands_eV": 1.86}, "ground_state": {"method": "r²SCAN+rVV10", "program": "dft", "energy_above_hull_meV_per_atom": 0, "magnetic_order": "none"}, "notes_on_the_results": {"notes": ["The bands are r²SCAN's, corrected by a fit to HSE06's own levels at 32 k-points. Near the edges the fit misses a point that is left out of it by about 4 meV, on average.", "The bands have a gap of 1.86 eV, against a gap of 1.47 eV in r²SCAN with spin–orbit coupling.", "The sums count the calculated bands' states within 1.2 eV of the band edges, with BoltzTraP2's limit on the Fermi function's argument (fd._FD_XMAX) set to 60. For the second set, our script finds the mean squared velocity at each energy in bins of 0.005 meV, on up to eight randomly shifted k-meshes.", "BoltzTraP2 interpolated the bands from 108 k-points that symmetry leaves distinct, and misses further points near the edges by about 2 meV. The crystal's lattice planes lie up to 19.3 Å apart, so each k-point near a band edge was put on a line of 16 across the zone, at right angles to those planes. As a check, the sums were repeated with lines of half as many, and with a Fourier series that is smoother from one line to the next, each time with other random shifts. That changes the given tables of Seebeck coefficients and conductivities by 4% or less, with a coefficient's size taken as at least 86 μV/K and at most 500. Any that it changes by over 5%, or doesn't give, is null, as is an axis's coefficient wherever its conductivity is. So is any mass or power factor that rests on one, or itself changes by over 10%, or whose best doping isn't settled.", "The undoped values hang on the gap, and the coefficient above all on the assumption that electrons and holes have the same relaxation time. At 900 K they hold only for a perfect crystal, since a real one's defects can outnumber so few carriers. At 300 and 600 K so few carriers cross the gap that they aren't given.", "A Seebeck coefficient is also null where the Fermi level would lie over 0.5 eV beyond the gap, which wasn't calculated."]}, "run_times": {"this_property": ["r²SCAN single point (30 atoms, 32 k-points): 40 s on 4 vCPUs (AMD EPYC).", "r²SCAN single point (30 atoms, 54 k-points): 18 s on 16 vCPUs (AMD EPYC).", "r²SCAN single point with band energies, 2 runs (30 atoms, 32 k-points): 18 s (bands at 3 k-points) and 28 s (bands at 30 k-points) on 16 vCPUs (AMD EPYC).", "r²SCAN+SOC single point with band energies, 5 runs (30 atoms, 32 k-points): from 76 s (bands at 3 k-points) to 2.6 min (bands at 21 k-points) on 16 vCPUs (AMD EPYC), summing to 9.8 min.", "Gaussian-process model of a hybrid's correction to the bands, 3 runs: 1 to 2 s each on 4 vCPUs (AMD EPYC), summing to 4 s.", "HSE06+SOC single point with band energies, 5 runs (30 atoms, 9 k-points, light settings): from 11 min to 17 min (both of those: bands at 6 k-points) on 32 vCPUs, summing to 68 min.", "r²SCAN+SOC single point with band energies, 3 runs (30 atoms, 32 k-points): from 6.8 min (bands at 28 k-points) to 9.0 min (bands at 27 k-points) on 16 vCPUs (Intel Xeon), summing to 23 min.", "BoltzTraP2, band interpolation and Boltzmann transport, 3 runs (30 atoms, 48 bands): from 44 s (60 irreducible k-points) to 1.7 min (108 irreducible k-points) on 4 vCPUs (Intel Xeon), summing to 3.9 min.", "Together these used 46 vCPU-hours."]}}